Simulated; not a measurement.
{"what": "Modifying a surface, as before an etch: added Br, on bare NbN(100)", "coverage": "4 Br atoms in the cell, which is 5.2 per nm², or 1/2 for each (1×1) cell of the unreconstructed face", "series": "The coverage changes, through 1, 2, 4, 6, 8 and 12 in the cell.", "method": "Plane-wave PAW DFT in our DFT code, with a smooth cutoff centred on 570 eV, a shifted 4×4 mesh, a dipole correction, and Gaussian smearing of 0.2 eV, extrapolated to zero. Slabs and gases were relaxed in r²SCAN+rVV10. RPBE and rev-vdW-DF2 are single points on the r²SCAN+rVV10 structures and lattice, and of those only rev-vdW-DF2 has dispersion. The cell keeps the untreated lattice, so a modified layer can be strained. Energies have no zero-point, thermal or spin–orbit terms, and none is a barrier. Each slab's energy had a search for lower electronic states, spin-polarised ones included. Each gas is the lowest of a few shapes, in each functional's own lowest spin, which needn't be the measured ground state.", "starting_surface": "Nb₃₂N₃₂, over 77.5 Å². The slab was cut from the bulk crystal, with 4 atomic layers. The lowest 2 are held at the bulk's places.", "search": "Basin hopping with short anneals, on the learned potentials PET-MAD-XS and PET-MAD-S (1.6), which have no spin, tried 6,676 structures, with the added atoms on the surface, in its bonds and beneath it. The lowest structures on like materials and with other added elements were also tried here, first on a learned potential. The surface's own atoms could move, but none was added or lost. A structure didn't count if a molecule had come off, if two like added atoms had bonded, if one lay among the held atoms, or if it stood over 6 Å above the starting top. DFT calculated 16 of them and relaxed 2, with PET-MAD-S choosing the optimiser's steps. DFT ranked them without spin, apart from the few that had a search for lower states, and then tried 1 of the others again with spin. The lowest in this cell needn't be the real surface's form, nor one that it can reach.", "known_errors": "This surface's values haven't been checked against measurements. On elemental metals, r²SCAN+rVV10 overbound 14 measured adatoms by a mean 12% of their bonds (0.41 eV), and RPBE erred by 5%. Against nine measured enthalpies of reactions among main-group gases, the bare electronic energies were off by a mean 2% (0.16 eV) in r²SCAN+rVV10, 8% in RPBE, 5% in rev-vdW-DF2 and 2% in HSE06. Against four of tungsten's fluorides, which also lack spin–orbit coupling, r²SCAN+rVV10 overbound by a mean 7% (0.9 eV). Removal energies haven't been checked against measurements, and aren't etch rates. They can jump by several eV between coverages, with how well the hole heals. Of about 1,600 whose remaining atoms another calculation also reached, a fifth were over 10% lower with the rest in its lowest known form. RPBE's removal energies can be far below the others'. In one test each on Si, TiN and HfO₂, relaxing the slabs in RPBE at its own volume raised them by 1, 5 and 19% (up to 0.65 eV), which closed under a fifth of that difference. A second search, twice as hard and from another seed, ended over 0.05 eV a cell above or below the first in 3 of 78 plain overlayers, and in 33 of 76 rebuilt layers. Those 33 differed by a median 3% of the mean reaction energy (0.04 eV), and four by over 10%. On the same structures and one k-point, VASP differed from our DFT code by a mean 0.7% in both 173 reaction energies (0.01 eV) and 100 removal energies (0.03 eV).", "lowest_structure_in_r²SCAN+rVV10": "The added atoms lie on the surface, and break none of its back bonds.", "reaction_energies_eV (negative is downhill)": [{"reaction": "1/2 Br₂(g) → Br(surface)", "mean_from_the_starting_surface": {"r²SCAN+rVV10": -2.33, "RPBE": -1.62, "rev-vdW-DF2": -2.05}, "methods_on_its_sign": "they agree", "mean_from_2_to_4_in_the_cell": {"r²SCAN+rVV10": -2.23, "RPBE": -1.46, "rev-vdW-DF2": -1.97}}, {"reaction": "Br(g) → Br(surface)", "mean_from_the_starting_surface": {"r²SCAN+rVV10": -3.5, "RPBE": -2.74, "rev-vdW-DF2": -3.3}, "methods_on_its_sign": "they agree"}, {"reaction": "HBr(g) → Br(surface) + 1/2 H₂(g)", "mean_from_the_starting_surface": {"r²SCAN+rVV10": -1.8, "RPBE": -1.15, "rev-vdW-DF2": -1.61}, "methods_on_its_sign": "they agree"}], "taking_off_an_atom": {"about": "The energy to take one atom of the surface into the gas, alone or with ligands from within 5 Å. PET-MAD-S ranked up to 12 unlike atoms that have enough within that reach, mostly with only their own and the nearest others, and DFT relaxed what the easiest of those left behind. That had no further search, so each value is an upper bound on its reaction's energy in this cell. A lone atom was taken from a modified site. Bonds and moves are net changes, since a like atom can drop into the hole. Only these products were tried.", "from_this_surface": [{"leaves_as": "NbBr(g)", "its_unpaired_electrons_in_r²SCAN+rVV10": 4, "energy_eV": {"r²SCAN+rVV10": 7.84, "RPBE": 6.44, "rev-vdW-DF2": 8.35}, "methods_on_the_sign": "they agree", "bonds_cut": {"Nb–N": 5}, "its_ligands": "It had 1 of its 1 ligand already.", "atoms_tried": 2, "largest_move_of_the_rest_Å": 0.25}], "from_the_starting_surface": [{"leaves_as": "Nb(g)", "its_unpaired_electrons_in_r²SCAN+rVV10": 5, "energy_eV": {"r²SCAN+rVV10": 8.64, "RPBE": 7.92, "rev-vdW-DF2": 9.38}, "methods_on_the_sign": "they agree", "bonds_cut": {"Nb–N": 5}, "atoms_tried": 1, "largest_move_of_the_rest_Å": 0.2}]}, "the_modified_layer": {"about": "All in r²SCAN+rVV10, as means over each group. For the surface's own atoms, two numbers are the values before and after the modification. Bonds are judged by distance. A back bond joins two of the starting surface's atoms, other than H and terminal groups, and counts as broken once it's 25% longer or another atom has gone into it. ICOHP (more negative for a stronger covalent bond, and not a bond energy) and the bond order ICOBI come from our DFT code's own, still provisional projection, and compare only between bonds of the same elements. Bader's charges are left out where their basins are in doubt. Löwdin's depend on the projection, and show only trends.", "added_atoms": [{"atoms": "4 Br, bonded to 1 Nb", "height_over_those_Å": 2.5, "Bader_charge_e": -0.53, "Löwdin_charge_e": -0.27, "Br–Nb": {"length_Å": 2.517, "ICOHP_eV": -4.29, "ICOBI": 0.81}}], "lowest_and_highest_added_atom_over_the_starting_top_Å": [2.4, 2.4], "mean_distance_to_the_nearest_like_added_atom_Å": {"Br": 4.19}, "the_surface's_atoms": [{"atoms": "4 Nb, bonded to 1 Br of the added atoms", "rise_Å": 0.2, "Bader_charge_e": [1.81, 2.04], "change_of_Löwdin_charge_e": 0.06, "back_bonds_an_atom": {"before": 5.0, "kept": 5.0}, "kept_back_bonds": {"to": "N", "length_Å": [2.19, 2.21], "ICOHP_eV": [-3.76, -3.54], "ICOBI": [0.57, 0.513]}}], "broken_back_bonds_in_the_cell": 0}, "levels_eV": {"work_function_before_and_after": {"r²SCAN+rVV10": [3.18, 5.93], "RPBE": [3.0, 5.67], "rev-vdW-DF2": [3.56, 5.95]}, "its_change": {"r²SCAN+rVV10": 2.76, "RPBE": 2.67, "rev-vdW-DF2": 2.39}}, "other_structures": {"others_that_r²SCAN+rVV10_relaxed_to_within_0.01_to_0.2_eV_a_cell": 0, "some_with_other_sites_or_bonds (which needn't be the next lowest)": [{"r²SCAN+rVV10_energy_above_this_one_eV_a_cell": 0.93, "added_atoms": "3 Br bonded to 2 Nb; 1 Br bonded to 1 Nb. Broken bonds of the surface's own: 1."}]}, "structure": {"about": "Relaxed in r²SCAN+rVV10, in Cartesian Å, and without its 32 deepest atoms.", "cell": [[8.805, 0.0, 0.0], [0.0, 8.805, 0.0], [0.0, 0.0, 26.0]], "added": ["Br 2.11 2.32 11.16", "Br 6.52 6.72 11.16", "Br 6.73 2.12 11.16", "Br 2.33 6.52 11.16"], "others": ["N 0.02 6.57 8.73", "N 4.42 2.17 8.73", "N 2.17 0.02 8.72", "N 6.57 4.42 8.72", "Nb 2.31 2.13 8.65", "Nb 6.71 6.54 8.65", "Nb 2.12 6.71 8.65", "Nb 6.52 2.30 8.65", "N 2.19 4.40 8.54", "N 6.60 8.80 8.54", "N 8.80 2.19 8.53", "N 4.40 6.60 8.53", "Nb 8.77 8.77 8.46", "Nb 4.37 4.36 8.46", "Nb 8.77 4.36 8.46", "Nb 4.36 8.76 8.46", "Nb 8.74 6.76 6.50", "Nb 4.34 2.36 6.50", "Nb 6.76 4.34 6.50", "Nb 2.36 8.74 6.50", "N 2.14 6.53 6.44", "N 6.54 2.12 6.44", "N 6.53 6.54 6.44", "N 2.13 2.14 6.44", "Nb 4.32 6.77 6.42", "Nb 8.72 2.36 6.42", "Nb 6.77 8.72 6.42", "Nb 2.36 4.31 6.42", "N 0.16 0.16 6.39", "N 4.56 4.56 6.39", "N 0.16 4.56 6.39", "N 4.56 0.16 6.39"]}, "run_times": ["r²SCAN+rVV10 relaxation of the starting surface in our DFT code, with other functionals' single points (64 atoms): 2,398 s on 16 vCPUs (Intel Xeon).", "r²SCAN+rVV10 relaxations of a gas in our DFT code, with other functionals' single points, 6 runs (1 to 2 atoms): 29 to 4,189 s each on 8 vCPUs (AMD EPYC, AMD EPYC 9755).", "relaxations with the treatment undone, on the learned potential PET-MAD-S (1.6): 32 s on 32 vCPUs (AMD EPYC 9755).", "r²SCAN+rVV10 relaxations of the surfaces that products leave behind, in our DFT code, with other functionals' single points, 3 runs (63 to 66 atoms): 927 to 1,480 s each on 32 vCPUs (AMD EPYC 9755, Intel Xeon 6975P-C).", "basin hopping on the learned potentials PET-MAD-XS and PET-MAD-S (1.6), 2 runs (68 atoms): 469 to 670 s each on 16 vCPUs (AMD EPYC, Intel Xeon).", "r²SCAN+rVV10 relaxations of a coverage's candidates in our DFT code, with other functionals' single points, 2 runs (68 atoms): 1,223 to 2,501 s each on 32 vCPUs (AMD EPYC 9755).", "relaxations with a learned potential, and not DFT (68 atoms): 3 s on one shared H100."]}